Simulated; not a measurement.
{"formula": "InGa2AlO6", "space_group": "C2/c", "property": "dielectric response", "method": {"name": "r²SCAN perturbation theory, at 0 K", "program": "dft", "known_error": "In our tests against measurements, in r²SCAN, electronic permittivities of main-group and closed-shell compounds were typically 4% too high (65 crystals), and static ones under 20 were 4% off (85, mostly measured at room temperature)."}, "notes": ["The indices and the reflectance, at normal incidence, hold well below the gap and above the vibrations, and the polarisability is by Clausius and Mossotti's relation. A single permittivity is a mean over directions, and the single index and the reflectance follow from the mean electronic permittivity. The principal indices are listed lowest first, and the birefringence is their spread.", "Tensors have x along a and y in the plane of a and b, and a Born tensor is that of the atom at its site's listed position, with a row for each direction of the field. An element's sites are numbered in the structure's order.", "The listed frequencies are harmonic, at Γ and transverse, with each degenerate set given once. Stability away from Γ wasn't calculated.", "The remaining notes are on the crystal's structure and ground state.", "The gap in r²SCAN is typically 20 to 30% too narrow, by our tests."], "structure": {"cell": {"a": 9.428, "b": 8.991, "c": 5.25, "beta": 98.16}, "sites": [["In", "4e", 0, 0.0942, 0.25], ["Ga", "8f", 0.1839, 0.4078, 0.2956], ["Al", "4e", 0, 0.7224, 0.25], ["O", "8f", 0.1054, 0.2638, 0.0769], ["O", "8f", 0.1162, 0.102, 0.6391], ["O", "8f", 0.1315, 0.4135, 0.6269]], "relaxed_in": "r²SCAN", "starting_structure": "a calculated one from the Alexandria database"}, "values": {"static_permittivity": 10.3, "electronic_permittivity": 3.65, "ionic_permittivity": 6.69, "refractive_index": 1.91, "principal_refractive_indices": [1.882, 1.924, 1.928], "birefringence": 0.046, "reflectance_below_the_gap": 0.098, "electronic_polarisability_Å3_per_formula_unit": 12.3, "static_permittivity_tensor": [[12.6, 0, -0.05], [0, 9.83, 0], [-0.05, 0, 8.6]], "electronic_permittivity_tensor": [[3.54, 0, 0.02], [0, 3.7, 0], [0.02, 0, 3.72]], "born_charges_e": [{"site": "In", "mean": 3.22, "tensor": [[2.87, 0, 0], [0, 3.49, 0], [0.02, 0, 3.3]]}, {"site": "Ga", "mean": 2.88, "tensor": [[3.0, 0.12, 0.15], [0.06, 2.74, 0.22], [0.12, -0.14, 2.89]]}, {"site": "Al", "mean": 3.17, "tensor": [[2.95, 0, -0.22], [0, 3.22, 0], [-0.06, 0, 3.34]]}, {"site": "O1", "mean": -1.96, "tensor": [[-1.69, -0.41, -0.21], [-0.37, -2.06, -0.19], [-0.26, -0.06, -2.14]]}, {"site": "O2", "mean": -2.12, "tensor": [[-2.43, -0.02, -0.17], [0.06, -1.98, 0.04], [-0.13, 0.06, -1.94]]}, {"site": "O3", "mean": -1.99, "tensor": [[-1.79, -0.3, 0.34], [-0.35, -2.05, -0.19], [0.28, -0.25, -2.14]]}], "infrared_active_frequencies_cm-1": [123, 149, 172, 210, 240, 244, 263, 284, 305, 325, 347, 368, 378, 394, 412, 452, 455, 528, 551, 558, 601, 621, 651, 658, 685, 741, 753], "permittivity_that_each_adds": [0.92, 0.07, 0.03, 0.2, 0.96, 0.0, 0.04, 0.21, 0.12, 0.1, 0.14, 0.95, 0.71, 0.25, 0.05, 0.11, 0.25, 0.64, 0.05, 0.16, 0.5, 0.05, 0.0, 0.01, 0.02, 0.08, 0.06], "other_optical_frequencies_cm-1": [81, 136, 138, 152, 177, 189, 202, 218, 244, 252, 304, 327, 330, 331, 391, 407, 415, 455, 461, 473, 529, 532, 591, 617, 622, 633, 651, 673, 743, 764], "highest_polar_longitudinal_frequency_cm-1": 817}, "ground_state": {"method": "r²SCAN", "program": "dft", "energy_above_hull_meV_per_atom": 38, "magnetic_order": "none"}, "notes_on_the_results": {"notes": ["Of the 6.69 that the ions add to the mean permittivity, 0.96 comes from the vibration at 240 cm⁻¹ (kinetic energy 56% O and 36% Ga), 0.95 from that at 368 cm⁻¹ (47% Al, 39% O and 14% Ga) and 0.92 from that at 123 cm⁻¹ (38% In, 29% O and 24% Ga). The polar vibrations' mean frequency, weighted by what each adds and taken over inverse squares, is 243 cm⁻¹.", "The lowest optical vibration's kinetic energy is 73% In and 18% Ga, and the highest one's 94% O.", "The structure's symmetry forbids piezoelectricity."]}, "run_times": {"this_property": ["r²SCAN DFPT Γ-point phonons, permittivity and Born charges with their ground state (20 atoms, 64 k-points, further k-points of its own for the field's response): 2.1 min on 4 vCPUs (AMD EPYC 9R45)."]}}